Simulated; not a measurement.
{"formula": "Eu3Pd4As4", "space_group": "Pmmm", "property": "Bader charges", "method": {"name": "r²SCAN, with Bader's analysis of the density", "program": "our DFT code", "known_error": "In our tests on over 100 crystals, our DFT code's and VASP's mean charges of an element differed by 0.01 e in the median, and by about 0.3 e at most, in perchlorates, where our DFT code's match a calculation with all the electrons."}, "notes": ["Sites are numbered by element in the order of the structure's list, and are given only where an element's atoms differ by 0.05 e or more.", "A Bader charge is not an oxidation state: in a salt it's usually smaller, and in an alloy it also counts how the atoms share the space.", "Our own script averages the atoms' charges, and gives any maximum of the density on a bond between two like atoms of a non-metal or metalloid to those atoms.", "Electrons between the atoms, as in an electride, count as an atom's unless the density has a maximum there.", "The remaining notes are on the crystal's structure and ground state.", "r²SCAN puts Eu's filled 4f levels too high, which narrows the gap of a compound of divalent Eu or closes it, and its volume can be 5% too small.", "r²SCAN can choose the wrong magnetic order in a metal."], "values": {"mean_charges_e": {"Eu": 1.44, "Pd": -0.46, "As": -0.62}, "charges_of_unlike_sites_e": {"Pd1": -0.26, "Pd2": -0.29, "Pd3": -0.64, "As1": -0.51, "As2": -0.73}, "mean_basin_volumes_Å3": {"Eu": 19.3, "Pd": 20.7, "As": 22.0}}, "structure": {"cell": {"a": 4.16, "b": 4.307, "c": 12.764}, "sites": [["Eu", "1a", 0, 0, 0], ["Eu", "2r", 0, 0.5, 0.2987], ["Pd", "1c", 0, 0, 0.5], ["Pd", "1h", 0.5, 0.5, 0.5], ["Pd", "2s", 0.5, 0, 0.1898], ["As", "2s", 0.5, 0, 0.3828], ["As", "2t", 0.5, 0.5, 0.0997]], "relaxed_in": "r²SCAN", "starting_structure": "a calculated one from the Materials Project"}, "ground_state": {"method": "r²SCAN", "program": "our DFT code", "energy_above_hull_meV_per_atom": 0, "magnetic_order": "antiferromagnetic"}, "run_times": {"this_property": ["Our DFT code, r²SCAN single point with Bader charges (22 atoms, 192 k-points, spin-polarised): 80 s on 16 vCPUs (AMD EPYC)."]}}